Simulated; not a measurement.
{"formula": "Sr3Al2P4", "space_group": "C2/c", "property": "point defect", "of": {"defect": "Al vacancy"}, "method": {"name": "HSE06 supercell at one k-point, with the atoms held where r²SCAN left them after a search in PBEsol, and corrected for its size", "program": "VASP 6.6.1, with our DFT code for the band gap and the permittivities, and pydefect 0.10.1 for the correction", "known_error": "This sort of defect wasn't checked systematically, but donors' levels deeper than 0.1 eV were 0.3 eV from measured ones on average, and anion vacancies' 0.5 eV."}, "notes": ["Charges from +3 to −3 were calculated, in a supercell of 54 atoms whose images lie 10.2 Å apart. There, at one mean-value k-point, away from Γ, VASP relaxed 50 defect structures with PBEsol, and then, with r²SCAN, the best at each charge that the defect held. A relaxation stops, often at its first step in the second functional, once it is predicted to gain under 4 meV more in the first or 8 meV in the second, and that gain is counted. One that runs out of steps may have up to 50 meV left. The size correction (after Kumagai and Oba) uses a static permittivity of 13.3 to 17.2 by axis.", "At a charge of −1 or above, the vacancy's holes can bond the anions around it in many ways. So further starting structures brought those anions together, or moved one towards the empty site. The most promising new structures, if any, were also relaxed in r²SCAN, and count where it finds them clearly lower. A still lower one isn't ruled out.", "The remaining notes are on the crystal's structure and ground state.", "The gap in r²SCAN is typically 20 to 30% too narrow, by our tests."], "caution": "Some of these results are doubtful; see the notes after them.", "values": {"host_band_gap_eV": 1.98, "stable_charges": [3, 1, -3], "transition_levels": [{"charges": "+3/+1", "above_valence_band_eV": 0.44, "below_conduction_band_eV": 1.53}, {"charges": "+1/-3", "above_valence_band_eV": 0.94, "below_conduction_band_eV": 1.04}]}, "structure": {"cell": {"a": 13.199, "b": 10.184, "c": 6.682, "beta": 91.21}, "sites": [["Sr", "4e", 0, 0.0983, 0.25], ["Sr", "8f", 0.1226, 0.3692, 0.5427], ["Al", "8f", 0.2051, 0.1231, 0.9197], ["P", "8f", 0.1186, 0.3225, 0.0237], ["P", "8f", 0.1608, 0.0789, 0.5789]], "relaxed_in": "r²SCAN", "starting_structure": "a calculated one from the Materials Project"}, "ground_state": {"method": "r²SCAN", "program": "our DFT code", "energy_above_hull_meV_per_atom": 0, "magnetic_order": "none"}, "notes_on_the_results": {"notes": ["VASP then ran HSE06 on eight of the defect's structures and on the perfect cell, with the atoms held. Those are the states that were stable in r²SCAN or might become so, and the hybrid hasn't tested any other charge. The valence-band top is the perfect cell's highest level, moved by r²SCAN's step from its k-point to the true top, and the gap of 2.0 eV is HSE06's by our DFT code.", "As the Fermi level rises through the gap, the defect's charge goes from +3 to +1, then −3. (+3/+1) lies 0.44 eV above the valence-band top and 1.53 eV below the conduction-band bottom. It takes more than one electron at once (negative U), and there the charge +2 lies 0.30 eV higher. (+1/−3) lies 0.94 eV above the valence-band top and 1.04 eV below the conduction-band bottom. It takes more than one electron at once (negative U), and there the charge 0 lies 0.34 eV higher, −1 lies 0.13 eV higher and −2 lies 0.20 eV higher.", "Counting from the valence-band top, the study from r²SCAN's energies, in the same gap, has (+3/+1) at 0.43 eV; (+1/−3) at 0.92 eV.", "At a charge of −3, its 4 nearest P (at first 2.38 to 2.44 Å away) move by up to 0.4 Å outwards. At a charge of +1, one P atom nearby moves 1.7 Å towards the site, and then has 2 P at 2.24 Å. At a charge of +3, one P atom nearby moves 2.4 Å, into the empty site, and then has 3 P at 2.23 to 2.26 Å.", "At a charge of +3 it has in effect become P on Al's site beside a vacancy of P. No barrier to that change was calculated, so a plain vacancy may persist, with other levels. Only the nearest neighbours are listed, so longer bonds may be left out.", "The remaining notes are on the crystal's structure and ground state.", "Learned potentials relaxed some other structures of this formula and put them higher, and DFT didn't calculate them, so one may still be lower."]}, "run_times": {"this_property": ["Our DFT code, r²SCAN single point (18 atoms, 24 k-points): 9 s on 4 vCPUs (AMD EPYC).", "Our DFT code, HSE06 single point (18 atoms, 36 k-points): 84 s on 32 vCPUs (AMD EPYC).", "Our DFT code, r²SCAN single point with band energies (18 atoms, 50 k-points, bands at 4 k-points): 13 s on 4 vCPUs (AMD EPYC).", "Our DFT code, r²SCAN DFPT Γ-point phonons, permittivity and Born charges with their ground state (18 atoms, 32 k-points, further k-points of its own for the field's response): 81 s on 16 vCPUs (AMD EPYC).", "pydefect, finite-size charge corrections, 71 runs: 2 to 6 s each on 4 vCPUs, summing to 3.1 min.", "Its runs, timed or not, include those on the perfect crystal, and the semilocal search for the defect's structures."]}}